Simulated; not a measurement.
{"step": "H in the O vacancy → the vacancy + H on a nearby anion, in a cell of charge +1", "site": "a vacancy of O", "place": "0.7 Å into the amorphous InGaZnO₄ from interface 2, amorphous InGaZnO₄ over amorphous Al₂O₃", "stack": "amorphous Al₂O₃ on amorphous InGaZnO₄", "series": ["the reactions of one O vacancy (at O135, a vacancy of O) in a stack of amorphous Al₂O₃ on amorphous InGaZnO₄, by the reagent", "the step H in the O vacancy → the vacancy + H on a nearby anion, in a cell of charge +1, at the O vacancy of amorphous InGaZnO₄ in a stack of amorphous Al₂O₃ on amorphous InGaZnO₄, by its depth at interface 2, amorphous InGaZnO₄ over amorphous Al₂O₃", "H in the O vacancy → the vacancy + H on a nearby anion, in a cell of charge +1, at the vacancy that O135 leaves in a stack of amorphous Al₂O₃ on amorphous InGa₃Zn₂O₈, and in stacks made from the same glass, by the channel's share of In among In and Ga"], "model": "The clean cell has 270 atoms and is 11.0 × 11.0 Å in the plane. It repeats 14 Å of amorphous InGaZnO₄ and 11 Å of amorphous Al₂O₃, with no vacuum. The periodic stack has 14 Å of amorphous InGaZnO₄ and 11 Å of amorphous Al₂O₃, with two abrupt interfaces and no hydrogen. Both glasses were melted and quenched together, with walls to keep their cations from mixing, on the learned potential NEP89, and then annealed on the learned potential PET-MAD, while a restraint kept the layers from polarising along the normal. This one was chosen from 8 that r²SCAN relaxed, by their energies, gaps, built-in fields and odd coordinations. r²SCAN aged it by keeping whichever of 630 local disturbances lowered it, and relaxed its atoms and its period at a fixed area. The disorder of so small a cell leaves a built-in field of about 0.4 V/nm in the amorphous InGaZnO₄, in r²SCAN. It is one model of many possible local structures.", "method": "Plane-wave PAW DFT in our DFT code, with waves that fade out about a cutoff of 510 eV and end at 561, the one k-point (¼, ¼, ¼) and 0.01 eV of Gaussian smearing. A model of springs sketched routes for this step, with its possible partners and the sides from which they meet. A learned potential followed those, and proposed 4 routes. The meta-GGA r²SCAN took a single point at each one's top, and relaxed the ends of the lowest 3, with all atoms free in a fixed lattice. It ran a climbing-image nudged elastic band of five inner images on 2 of them, and the one with about the lowest top is given, with a preference for the named bonds and for low ends. The screened hybrid HSE06 then relaxed that route's ends and band again. The values in the double range-separated hybrid HISS are single points on HSE06's structures. A charge's periodic images are removed by this study's own solution of Komsa and Pasquarello's model for layered dielectrics. A band edge is the bulk's in the same functional, lined up by the potential in its layer. Every functional's start, top and end were solved with a search for lower electronic states. This is one step at one site of one model, and another mechanism can be lower. The energies have no vibrations, tunnelling or temperature.", "known_errors": "Against 10 measured activation energies of H₂'s reaction with dangling bonds and of the H's loss, with zero-point terms, HSE06 was 0.35 eV off on average (16% of their size). That missed our marks, but beat predicting no change between like cases. The others' mean misses were: HISS 0.36 eV (17%), r²SCAN 0.39 eV (18%). At the Si and Ge of a channel, its barriers counted from H₂ in the gas were on average 0.33 eV too low (21%), and its energies to free an H atom 0.48 eV too high (18%). Some of the measured barriers count from H₂ dissolved in the oxide, which could move that first error by 0.1 eV (6%) either way. Those are all in Si, SiGe, SiC or SiO₂, and no other material's, passivant's or step's energy was checked. In 162 cases drawn at random, a wider search from another seed found a top over 0.1 eV lower in r²SCAN for 11, by up to 1.05 eV (65% of its barrier). In 124 cases, VASP's r²SCAN barrier on the same structures differed by 0.01 eV on average (0.9%).", "notes": ["In HSE06 and r²SCAN an atom over 5 Å away moves by over 0.4 Å between the ends, so the energies may include a change in the stack itself.", "The two paths differ in whether O73–Al181 changes, so some of the functionals' spread may come from that."], "conventions": "The reaction energy is the end's less the start's. Each is this route's own local minimum, with the reactants or the products side by side, and their lowest form can lie well under it. Atoms keep their numbers in the clean stack, but for added ones and the site's own H, which follow those, and z runs across the layers. Each near atom is given in one periodic image, so a bond may cross the cell's edge. An IAO charge is an atom's charge in our DFT code's intrinsic atomic orbitals. This thin cell's gap is wider than the bulk's, so it can hold a carrier on atoms that it would leave in a thick layer.", "bonds_in_HSE06": {"broken": ["In32–O256", "In32–H271", "In34–O121", "In37–O100", "O73–Al181", "Al181–H271"], "formed": ["In32–Al181", "In37–O218", "O256–H271"]}, "barrier_eV": {"HSE06": 1.83, "HISS": 2.09, "r²SCAN": 1.86}, "reverse_barrier_eV": {"HSE06": 0.95, "HISS": 1.06, "r²SCAN": 0.81}, "reaction_energy_eV": {"HSE06": 0.88, "HISS": 1.03, "r²SCAN": 1.05}, "agreement_of_the_functionals": {"spread_of_the_barrier": "0.26 eV, or 14% of HSE06's barrier", "all_give_the_reaction_energy_one_sign": true}, "paths": {"HSE06": {"distance_along_it_angstrom": [0.0, 0.66, 1.39, 2.2, 2.85, 3.67, 4.31], "uncorrected_energy_eV": [0.0, 0.01, 0.34, 1.84, 1.16, 0.95, 0.91], "lengths_angstrom": {"In32–Al181": [3.38, 3.37, 3.21, 3.1, 3.0, 2.91, 2.89], "In32–O256": [2.15, 2.18, 2.37, 2.5, 2.67, 2.8, 2.91], "In32–H271": [2.07, 2.06, 1.98, 1.99, 2.25, 2.53, 2.72], "In34–O121": [2.42, 2.48, 2.78, 2.82, 2.91, 3.21, 3.53], "In37–O100": [2.47, 2.84, 2.9, 2.9, 2.88, 2.87, 2.96], "In37–O218": [2.87, 2.47, 2.39, 2.39, 2.4, 2.39, 2.34], "O73–Al181": [2.2, 2.23, 2.19, 2.2, 2.3, 2.52, 2.59], "Al181–H271": [1.67, 1.66, 1.73, 2.42, 2.95, 3.4, 3.55], "O256–H271": [2.59, 2.57, 2.26, 1.36, 0.99, 0.98, 0.98]}}, "r²SCAN": {"distance_along_it_angstrom": [0.0, 1.01, 1.92, 2.5, 3.04, 3.7, 4.33], "uncorrected_energy_eV": [0.0, 0.21, 1.87, 1.39, 1.23, 1.13, 1.09], "lengths_angstrom": {"In32–Al181": [3.43, 3.28, 3.14, 3.05, 2.97, 2.93, 2.92], "In32–O256": [2.14, 2.25, 2.41, 2.57, 2.7, 2.79, 2.91], "In32–H271": [2.15, 2.07, 2.04, 2.22, 2.32, 2.57, 2.73], "In34–O121": [2.39, 2.55, 2.61, 2.7, 2.94, 3.28, 3.59], "In37–O100": [2.42, 2.7, 2.7, 2.69, 2.72, 2.81, 2.9], "In37–O218": [2.83, 2.46, 2.44, 2.45, 2.42, 2.38, 2.34], "Al181–H271": [1.65, 1.67, 2.34, 2.84, 3.14, 3.44, 3.54], "O256–H271": [2.62, 2.33, 1.33, 1.0, 0.98, 0.98, 0.98]}}}, "hydrogen's_vibrations_in_r²SCAN": {"moving_atoms_with_all_others_held": ["H271"], "harmonic_modes_per_cm": {"start": [680, 804, 1675], "top": ["1467i", 908, 1230], "end": [735, 974, 3253]}, "zero_point_energy_to_add_eV": {"barrier": {"H": -0.063, "D": -0.045}, "reverse_barrier": {"H": -0.175, "D": -0.124}, "reaction_energy": {"H": 0.112, "D": 0.079}}}, "rates": {"about": "Estimates as (kT/h) exp(−barrier/kT), with any zero-point term above, and with no entropy or tunnelling. They are for atoms that already lie as at that end, so the supply of a reactant isn't in them. A barrier under 0.15 eV has none, nor has a path with no top between its ends, or an end that is held or that lies over a dip. The isotope ratio is from the harmonic partition functions of the modes above. An error of 0.1 eV is a factor of 18 at 125 °C, and of 6 at 400 °C.", "forward at 125 °C": {"log10_per_second": {"HSE06": -9.4, "HISS": -12.7, "r²SCAN": -9.8}, "spread_in_decades": 3.3, "rate_over_that_with_D_for_every_moving_H": 1.9}, "forward at 400 °C": {"log10_per_second": {"HSE06": -0.1, "HISS": -2.0, "r²SCAN": -0.3}, "spread_in_decades": 1.9, "rate_over_that_with_D_for_every_moving_H": 1.6}, "reverse at 125 °C": {"log10_per_second": {"HSE06": 3.1, "HISS": 1.7, "r²SCAN": 4.9}, "spread_in_decades": 3.2, "rate_over_that_with_D_for_every_moving_H": 4.7}, "reverse at 400 °C": {"log10_per_second": {"HSE06": 7.3, "HISS": 6.5, "r²SCAN": 8.4}, "spread_in_decades": 1.9, "rate_over_that_with_D_for_every_moving_H": 2.6}}, "electrons_in_HSE06": {"gap of amorphous InGaZnO₄, eV": 2.62, "start": {"iao_charges": {"H271": -0.24, "Al181": 1.18, "Ga5": 1.09, "In32": 1.2, "O256": -0.95}}, "top": {"iao_charges": {"H271": 0.14, "Al181": 1.07, "Ga5": 1.06, "In32": 1.0, "O256": -0.89}, "localised orbitals over the valence edge of amorphous InGaZnO₄": [{"eV": 1.41, "spin": "both", "filling": 1.0, "largest_shares": {"H271": 0.24, "O256": 0.16, "Al181": 0.11, "In32": 0.08}}]}, "end": {"iao_charges": {"H271": 0.37, "Al181": 1.02, "Ga5": 1.04, "In32": 0.8, "O256": -0.87}, "localised orbitals over the valence edge of amorphous InGaZnO₄": [{"eV": 1.64, "spin": "both", "filling": 1.0, "largest_shares": {"In32": 0.24, "Al181": 0.21, "O257": 0.08, "O73": 0.07}}]}}, "ends_in_HSE06": {"start": [{"atom": "H271", "bonds_angstrom": {"Al181": 1.67, "In32": 2.075}, "bond_angles_degrees": [128.9]}, {"atom": "Al181", "bonds_angstrom": {"H271": 1.67, "O208": 1.768, "O194": 1.777, "O114": 1.78, "O73": 2.202}}, {"atom": "Ga5", "bonds_angstrom": {"O257": 1.822, "O121": 1.874, "O96": 1.889, "O89": 1.933}, "bond_angles_degrees": [78.2, 104.9, 107.6, 109.5, 123.8, 124.3]}, {"atom": "In32", "bonds_angstrom": {"H271": 2.075, "O257": 2.134, "O209": 2.143, "O256": 2.155, "O80": 2.165, "O109": 2.267}}, {"atom": "O256", "bonds_angstrom": {"Zn42": 1.967, "In34": 2.147, "In32": 2.155, "In35": 2.232}, "bond_angles_degrees": [93.5, 99.1, 99.1, 101.4, 105.6, 148.5]}], "end": [{"atom": "H271", "bonds_angstrom": {"O256": 0.981}}, {"atom": "Al181", "bonds_angstrom": {"O114": 1.766, "O208": 1.777, "O194": 1.799, "In32": 2.894}, "bond_angles_degrees": [83.6, 102.1, 105.4, 111.0, 122.0, 128.3]}, {"atom": "Ga5", "bonds_angstrom": {"O257": 1.825, "O121": 1.852, "O96": 1.886, "O89": 1.929}, "bond_angles_degrees": [78.9, 103.9, 105.0, 110.9, 119.8, 130.6]}, {"atom": "In32", "bonds_angstrom": {"O209": 2.152, "O257": 2.232, "O80": 2.314, "O109": 2.355, "Al181": 2.894}}, {"atom": "O256", "bonds_angstrom": {"H271": 0.981, "Zn42": 2.057, "In34": 2.2, "In35": 2.397}, "bond_angles_degrees": [89.0, 95.3, 103.1, 104.5, 122.9, 133.7]}]}, "near_atoms_in_HSE06_angstrom": {"start": {"H271": [0.28, -0.06, -0.97], "O256": [-0.94, -0.03, 1.31], "In32": [-1.77, -0.13, -0.67], "Al181": [1.13, 0.5, -2.29], "O121": [1.06, -2.18, 1.06], "O257": [-1.42, -2.23, -0.6], "Ga5": [0.33, -2.74, -0.57], "O109": [-2.02, 2.06, -0.14], "In35": [-1.02, 2.16, 1.72], "In34": [0.74, -0.35, 2.61], "O114": [2.2, 1.69, -1.52], "Zn42": [-2.37, -0.62, 2.52], "O73": [-0.13, -0.98, -3.33], "O231": [0.76, 1.71, 2.67], "O208": [0.05, 1.56, -3.19], "O194": [2.32, -0.58, -3.06], "Zn58": [-0.27, -3.05, 2.33], "O209": [-2.5, 0.44, -2.6], "O80": [-3.93, -0.01, -0.63], "Al166": [-1.19, 0.35, -3.72], "O89": [1.36, -3.1, -2.17], "O91": [-2.28, 1.09, 3.38], "Al160": [1.28, -1.94, -3.55], "Zn49": [-3.9, 1.95, 0.1], "O100": [4.76, 4.7, 2.8], "In37": [4.53, 3.77, 5.08], "O218": [-5.38, 4.34, 7.67]}, "top, those over 0.1 Å from the start": {"H271": [0.0, 0.0, 0.0], "O256": [-0.52, 0.02, 1.26], "In32": [-1.77, -0.15, -0.91], "Al181": [1.01, 0.46, -2.15], "O121": [1.13, -2.28, 1.0], "In35": [-0.89, 2.21, 1.69], "In34": [0.88, -0.16, 2.84], "O114": [2.12, 1.64, -1.39], "Zn42": [-2.19, -0.63, 2.35], "O73": [-0.22, -0.99, -3.25], "O231": [0.84, 1.9, 2.82], "O194": [2.22, -0.57, -3.0], "Zn58": [-0.17, -3.0, 2.32], "O209": [-2.59, 0.49, -2.74], "O91": [-2.14, 1.04, 3.28], "O100": [4.79, 4.77, 2.71], "In37": [4.69, 3.72, 5.4], "O218": [-5.39, 4.27, 7.54]}, "end, those over 0.1 Å from the start": {"H271": [0.15, -0.65, 1.09], "O256": [-0.37, -0.08, 1.68], "In32": [-1.53, -0.11, -0.99], "Al181": [1.05, 0.53, -2.14], "O121": [1.08, -2.21, 0.88], "O257": [-1.48, -2.29, -0.52], "Ga5": [0.27, -2.79, -0.68], "O109": [-1.95, 2.0, -0.03], "In35": [-0.85, 2.27, 1.72], "In34": [0.89, 0.19, 3.46], "O114": [2.16, 1.67, -1.39], "Zn42": [-2.18, -0.65, 2.48], "O73": [-0.31, -1.15, -3.56], "O231": [0.82, 2.14, 2.94], "O208": [0.08, 1.49, -3.28], "O194": [2.18, -0.57, -3.02], "Zn58": [-0.15, -2.92, 2.26], "O209": [-2.54, 0.52, -2.78], "O80": [-3.83, -0.07, -0.75], "Al166": [-1.19, 0.31, -3.84], "O91": [-2.11, 1.06, 3.33], "Al160": [1.2, -1.94, -3.61], "Zn49": [-3.82, 1.75, 0.09], "O100": [4.74, 4.78, 2.68], "In37": [4.7, 3.72, 5.45], "O218": [-5.4, 4.26, 7.54]}}, "other_routes_in_r²SCAN": ["Its top lies 0.20 eV over the given one's."], "run_times": ["r²SCAN relaxation in our DFT code (270 atoms): 71 s on 16 vCPUs (AMD EPYC).", "r²SCAN single point with a search for lower states in our DFT code, 4 runs (270 atoms): 135 to 174 s each on 16 vCPUs (AMD EPYC).", "sketches of the reaction's routes from a model of springs: 5 s on 2 vCPUs (AMD EPYC).", "searches for saddles and their ends with a learned potential, and not DFT (270 atoms): 36 s on one shared H100.", "r²SCAN single point in our DFT code, 4 runs (270 atoms): 41 to 57 s each on 16 vCPUs (AMD EPYC).", "r²SCAN relaxation of a reaction's end in our DFT code, 6 runs (270 atoms): 89 to 170 s each on 16 vCPUs (AMD EPYC).", "r²SCAN elastic band in our DFT code, 2 runs (270 atoms): 631 to 933 s each on 16 vCPUs (AMD EPYC).", "HSE06 relaxation in our DFT code (270 atoms): 19 s on one H200.", "HSE06 single point with a search for lower states in our DFT code, 3 runs (270 atoms): 35 to 37 s each on one H200.", "HSE06 relaxation of a reaction's end in our DFT code (270 atoms): 19 s on one H100.", "HSE06 relaxation of a reaction's end in our DFT code (270 atoms): 25 s on one H200.", "HSE06 elastic band in our DFT code (270 atoms): 94 s on one H200.", "HSE06 single point with a search for lower states in our DFT code (270 atoms): 39 s on one H100.", "HISS single point with a search for lower states in our DFT code, 2 runs (270 atoms): 54 to 58 s each on one H200.", "HISS single point with a search for lower states in our DFT code, 2 runs (270 atoms): 60 to 63 s each on one H100.", "r²SCAN displacements of hydrogen in our DFT code, 3 runs (270 atoms): 143 to 196 s each on 16 vCPUs (AMD EPYC)."]}